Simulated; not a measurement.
{"formula": "CuV2O6", "space_group": "C2/c", "property": "relaxed structure and formation energy", "method": {"name": "r²SCAN", "program": "dft", "known_error": "On oxides and halides in our tests, it missed measured formation enthalpies by 0.07 eV per atom and volumes by 1% on average. Its competing phases and elements may have used one too. Put on one zero, their energies agreed within 0.13 meV per atom in nine of ten, but about one magnetic run in fifty ended in another state."}, "notes": ["A learned potential took the relaxation's first steps, and DFT finished it. No distortion of lower symmetry was looked for, except any that an order of spins or orbitals brings, so the crystal may be unstable against one.", "The hull is built from a list of measured and predicted phases of these elements, in the same method. Most of those were relaxed by a learned potential and then loosely by DFT, which in a few left the potential's cell as it was.", "In our tests the cohesive energies of 22 transition metals missed by 0.4 eV per atom on average, and a compound carries its elements' errors in proportion.", "A label such as O1 counts that element's sites, in the structure's order.", "The formation energy is relative to fcc Cu, bcc V and O₂ molecules.", "r²SCAN can choose the wrong magnetic order, or give one to a crystal that really has none."], "caution": "Some of these results are doubtful; see the notes after them.", "values": {"formation_energy_eV_per_atom": -2.115, "energy_above_hull_meV_per_atom": 7, "cohesive_energy_eV_per_atom": 5.48, "band_gap_eV": 1.47, "gap_is_direct": true, "least_direct_gap_eV": 1.47, "density_g_per_cm3": 3.7, "volume_Å3_per_atom": 13.04, "magnetic_order": "antiferromagnetic", "kind_of_order_is_decided_in_this_method": true, "net_moment_μB_per_formula_unit": 0.0, "dimensions_of_bonding": 3, "is_polar": false, "nearest_neighbours_Å": {"V–O": 1.66, "Cu–O": 1.92}, "neighbours": {"Cu": "6 O (2 at 1.92, 2 at 1.94 and 2 at 2.47 Å) [CuO₆ octahedron, uneven bonds, angles 86 to 97°]", "V": "4 O (1 at 1.66, 1 at 1.67 and 2 at 1.77 Å) [VO₄ tetrahedron, angles 107 to 114°]", "O1": "1 V at 1.67 Å and 2 Cu at 1.94 and 2.47 Å", "O2": "2 V at 1.77 Å (142° apart)", "O3": "1 V at 1.66 Å and 1 Cu at 1.92 Å (V–O–Cu 150°)"}, "shortest_distances_of_other_pairs_Å": {"Cu–V": 3.22, "Cu–Cu": 3.25, "V–V": 3.35}, "lowest_mixture_of_other_formulas": [{"formula": "Cu2V2O7", "space_group": "C2/c", "share_of_atoms": 0.611, "formation_energy_eV_per_atom": -1.888, "structure_is_from": "the Materials Project"}, {"formula": "V2O5", "space_group": "P4/n", "share_of_atoms": 0.389, "formation_energy_eV_per_atom": -2.478, "structure_is_from": "our own calculations"}], "energy_above_that_mixture_meV_per_atom": 2}, "structure": {"cell": {"a": 9.654, "b": 8.592, "c": 5.924, "beta": 107.25}, "sites": [["Cu", "4e", 0, 0.0782, 0.25], ["V", "8f", 0.1986, 0.4095, 0.2288], ["O", "8f", 0.1202, 0.0854, 0.6804], ["O", "8f", 0.1369, 0.4879, 0.9398], ["O", "8f", 0.1433, 0.2269, 0.2258]], "relaxed_in": "r²SCAN", "before_relaxation": {"source": "a calculated one from the Alexandria database", "space_group": "C2/c", "cell": {"a": 9.791, "b": 8.727, "c": 6.074, "beta": 106.24}, "sites": [["Cu", "4e", 0, 0.0808, 0.25], ["V", "8f", 0.1979, 0.4112, 0.2279], ["O", "8f", 0.1208, 0.0832, 0.6876], ["O", "8f", 0.1367, 0.486, 0.9398], ["O", "8f", 0.1443, 0.2269, 0.2308]]}}, "notes_on_the_results": {"notes": ["Through its 6 O, Cu shares edges with 2 Cu, and corners with 6 V. Through its 4 O, V shares corners with 3 Cu and 2 V (V–O–V 142°).", "The crystal lies 7 meV per atom above another structure of this formula, one from the Materials Project in space group P-1. That structure has a formation energy of −2.122 eV per atom and 12.5 Å³ per atom, and is listed with 9 atoms in its primitive cell. On its own mesh of k-points, that structure's gap is 1.4 eV in r²SCAN (a full calculation may find another magnetic order, and a gap that differs by about 1 eV).", "The V₂O₅ in the mixture lies 12 meV per atom below a measured form, which is in space group Pmmn (COD 2020756).", "The band gap is direct, at the zone-boundary point k = (1, 0, 0). Here k is in the reciprocal axes of the conventional cell.", "Without a U, the gap in r²SCAN of a compound with moments on an open d shell can be several times too narrow."]}, "run_times": {"relaxation_and_ground_state": ["The learned potential PET-OMat, first guess at the structure, which DFT may not use (18 atoms): 9 s on 4 vCPUs (AMD EPYC).", "r²SCAN single point, 7 runs (18 atoms): from 12 s (48 k-points, light settings) to 29 s (48 k-points, spin-polarised) on 4 vCPUs (AMD EPYC), summing to 2.1 min.", "r²SCAN single point, 10 runs (spin-polarised): from 9 s (36 atoms, 25 k-points, light settings) to 21 s (18 atoms, 180 k-points) on 16 vCPUs (AMD EPYC), summing to 2.5 min.", "r²SCAN relaxation (18 atoms, 48 k-points, spin-polarised, 8 steps): 16 s on 16 vCPUs (AMD EPYC).", "r²SCAN single point with band energies, 2 runs (18 atoms, 180 k-points, spin-polarised): 22 s (bands at 5 k-points) and 35 s (bands at 89 k-points) on 16 vCPUs (AMD EPYC).", "Together these used 69 vCPU-minutes."]}}